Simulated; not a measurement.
{"formula": "BaLaRh", "space_group": "R-3m", "property": "Bader charges", "method": {"name": "r²SCAN+rVV10, with Bader's analysis of the density", "program": "our DFT code", "known_error": "In our tests on over 100 crystals, our DFT code's and VASP's mean charges of an element differed by 0.01 e in the median, and by about 0.3 e at most, in perchlorates, where our DFT code's match a calculation with all the electrons."}, "notes": ["A Bader charge is not an oxidation state: in a salt it's usually smaller, and in an alloy it also counts how the atoms share the space.", "Our own script averages the atoms' charges, and gives any maximum of the density on a bond between two like atoms of a non-metal or metalloid to those atoms.", "Electrons between the atoms, as in an electride, count as an atom's unless the density has a maximum there."], "values": {"mean_charges_e": {"Ba": 0.73, "La": 0.97, "Rh": -1.7}, "mean_basin_volumes_Å3": {"Ba": 42.8, "La": 33.3, "Rh": 34.3}}, "structure": {"cell": {"a": 4.255, "c": 42.236}, "sites": [["Ba", "6c", 0, 0, 0.2151], ["La", "6c", 0, 0, 0.3747], ["Rh", "6c", 0, 0, 0.0727]], "relaxed_in": "r²SCAN+rVV10", "starting_structure": "a calculated one from the Alexandria database"}, "ground_state": {"method": "r²SCAN+rVV10", "program": "our DFT code", "energy_above_hull_meV_per_atom": 129, "magnetic_order": "none"}, "run_times": {"this_property": ["Our DFT code, r²SCAN+rVV10 single point with Bader charges (6 atoms, 432 k-points): 26 s on 4 vCPUs (Intel Xeon)."]}}